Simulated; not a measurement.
{"step": "Si–H + NH₃ → Si–NH₂ + H₂", "site": "a dangling bond on Si, backed by three N", "place": "1.0 Å into the amorphous Si₃N₄ from interface 2, the N face, (000-1), of Al₀.₂₅Ga₀.₇₅N under Si₃N₄", "stack": "Si₃N₄ on the polar faces of Al₀.₂₅Ga₀.₇₅N", "series": ["a molecule that takes the H off one passivated site (at H168, a dangling bond on Si, backed by three N) in a stack of Si₃N₄ on the polar faces of Al₀.₂₅Ga₀.₇₅N, by the molecule", "the step X–H + NH₃ → X–NH₂ + H₂ (X is the site's own atom), at the dangling bonds in a stack of Si₃N₄ on the polar faces of Al₀.₂₅Ga₀.₇₅N", "X–H + NH₃ → X–NH₂ + H₂ (X is the site's own atom), at the dangling bond that H168 leaves in a stack of Si₃N₄ on the polar faces of Al₀.₂₅Ga₀.₇₅N, and in stacks of the same bonding, by the channel's share of Al"], "model": "The clean cell has 292 atoms and is 11.5 × 11.5 Å in the plane. It repeats 12 Å of Al₀.₂₅Ga₀.₇₅N and 11 Å of amorphous Si₃N₄, with no vacuum. In the plane the Al₀.₂₅Ga₀.₇₅N has r²SCAN's lattice constant of GaN (a = 3.184 Å). About a quarter of each plane's cations are Al, at random, but its band edges are an ordered alloy's. The film is one small network of about 3.0 g/cm³, which stands in for the glass. 10% of its atoms are H, which its band edges and permittivity leave out. Interface 1 has ten Ga–N and three Al–N bonds to the film. Interface 2 has seven N–Si bonds to the film, with three threefold N atoms left unbonded to it. Both faces' bonding was chosen by counting electrons, to fill every bond and to offset the crystal's polarisation. In r²SCAN the highest filled level, which lies mostly on N in the film, is 0.5 eV over the channel's valence edge. The cell has one twofold N atom, five fourfold N atoms and one fivefold Si atom. The cell has the bonds of a model of Si₃N₄ on the polar faces of GaN. That is one of 48 networks that were annealed by switching bonds under a model of springs, with 21 H atoms on chosen sorts of site. The learned potential PET-MAD relaxed the lowest, and r²SCAN chose among eight for a low energy, a clean gap, a small field in the channel and a usual density. The cell was aged until 47 anneals and pushes with PET-MAD proposed nothing that r²SCAN put 0.01 eV lower. r²SCAN then relaxed its atoms and its period. A real interface has many local structures, and this is only one.", "method": "Plane-wave PAW DFT in our DFT code, with waves that fade out about a cutoff of 510 eV and end at 561, the one k-point (¼, ¼, ¼) and 0.01 eV of Gaussian smearing. A model of springs sketched routes for this step, with its possible partners and the sides from which they meet. A learned potential followed those, and proposed 2 routes. The meta-GGA r²SCAN took a single point at each one's top, and relaxed the ends of each, with all atoms free in a fixed lattice. It ran a climbing-image nudged elastic band of five inner images on 1 of them. The screened hybrid HSE06 then relaxed that route's ends and band again. The values in the double range-separated hybrid HISS are single points on HSE06's structures. The values in r²SCAN+rVV10 and the GGA RPBE are single points on r²SCAN's structures. The periodic images of each stage's fitted dipole are removed by this study's own model of layered dielectrics. Every functional's start, top and end were solved with a search for lower electronic states. This is one step at one site of one model, and another mechanism can be lower. The energies have no vibrations, tunnelling or temperature.", "known_errors": "Against 10 measured activation energies of H₂'s reaction with dangling bonds and of the H's loss, with zero-point terms, HSE06 was 0.35 eV off on average (16% of their size). That missed our marks, but beat predicting no change between like cases. The others' mean misses were: HISS 0.36 eV (17%), r²SCAN 0.39 eV (18%). At the Si and Ge of a channel, its barriers counted from H₂ in the gas were on average 0.33 eV too low (21%), and its energies to free an H atom 0.48 eV too high (18%). Some of the measured barriers count from H₂ dissolved in the oxide, which could move that first error by 0.1 eV (6%) either way. Those are all in Si, SiGe, SiC or SiO₂, and no other material's, passivant's or step's energy was checked. In 162 cases drawn at random, a wider search from another seed found a top over 0.1 eV lower in r²SCAN for 11, by up to 1.05 eV (65% of its barrier). In 124 cases, VASP's r²SCAN barrier on the same structures differed by 0.01 eV on average (0.9%).", "conventions": "The reaction energy is the end's less the start's. Each is this route's own local minimum, with the reactants or the products side by side, and their lowest form can lie well under it. Atoms keep their numbers in the clean stack, but for added ones and the site's own H, which follow those, and z runs across the layers. Each near atom is given in one periodic image, so a bond may cross the cell's edge. An IAO charge is an atom's charge in our DFT code's intrinsic atomic orbitals.", "bonds_in_HSE06": {"broken": ["Si167–H293", "N294–H297"], "formed": ["Si167–N294", "H293–H297"]}, "barrier_eV": {"HSE06": 2.08, "HISS": 2.26, "r²SCAN": 1.98, "r²SCAN+rVV10": 1.97, "RPBE": 1.81}, "reverse_barrier_eV": {"HSE06": 1.27, "HISS": 1.36, "r²SCAN": 1.22, "r²SCAN+rVV10": 1.21, "RPBE": 1.18}, "reaction_energy_eV": {"HSE06": 0.81, "HISS": 0.9, "r²SCAN": 0.76, "r²SCAN+rVV10": 0.76, "RPBE": 0.63}, "eV over the neutral passivated site alone and NH₃ in the gas": {"start": {"HSE06": 0.48, "HISS": 0.38, "r²SCAN": 0.26, "r²SCAN+rVV10": -0.05, "RPBE": 1.19}, "top": {"HSE06": 2.56, "HISS": 2.63, "r²SCAN": 2.25, "r²SCAN+rVV10": 1.92, "RPBE": 3.0}, "end": {"HSE06": 1.29, "HISS": 1.27, "r²SCAN": 1.03, "r²SCAN+rVV10": 0.7, "RPBE": 1.82}}, "agreement_of_the_functionals": {"spread_of_the_barrier": "0.45 eV, or 22% of HSE06's barrier", "all_give_the_reaction_energy_one_sign": true}, "paths": {"HSE06": {"distance_along_it_angstrom": [0.0, 1.17, 2.12, 2.88, 3.47, 4.24, 4.7], "uncorrected_energy_eV": [0.0, 0.4, 2.09, 1.53, 1.05, 0.84, 0.81], "lengths_angstrom": {"Si167–H293": [1.47, 1.51, 1.91, 2.08, 2.21, 2.26, 2.34], "Si167–N294": [3.16, 2.89, 2.65, 2.1, 1.88, 1.83, 1.83], "H293–H297": [1.56, 1.36, 0.81, 0.75, 0.74, 0.74, 0.75], "N294–H297": [1.01, 1.03, 1.74, 1.94, 2.1, 2.44, 2.64]}}, "r²SCAN": {"distance_along_it_angstrom": [0.0, 0.69, 1.43, 2.12, 3.03, 3.83, 4.65], "uncorrected_energy_eV": [0.0, 0.11, 0.95, 1.99, 1.31, 0.86, 0.76], "lengths_angstrom": {"Si167–H293": [1.47, 1.48, 1.6, 1.94, 2.16, 2.28, 2.34], "Si167–N294": [3.16, 3.05, 2.78, 2.67, 2.02, 1.86, 1.83], "H293–H297": [1.57, 1.43, 1.18, 0.81, 0.74, 0.74, 0.75], "N294–H297": [1.01, 1.02, 1.17, 1.75, 1.98, 2.26, 2.64]}}}, "hydrogen's_vibrations_in_r²SCAN": {"moving_atoms_with_all_others_held": ["H293", "H297"], "harmonic_modes_per_cm": {"start": [880, 972, 1050, 1170, 2233, 3411], "top": ["476i", 573, 758, 897, 1259, 3333], "end": [311, 448, 671, 685, 904, 4247]}, "zero_point_energy_to_add_eV": {"barrier": {"H": -0.179, "D": -0.127}, "reverse_barrier": {"H": -0.028, "D": -0.02}, "reaction_energy": {"H": -0.152, "D": -0.107}}}, "rates": {"about": "Estimates as (kT/h) exp(−barrier/kT), with any zero-point term above, and with no entropy or tunnelling. They are for atoms that already lie as at that end, so the supply of a reactant isn't in them. A barrier under 0.15 eV has none, nor has a path with no top between its ends, or an end that is held or that lies over a dip. The isotope ratio is from the harmonic partition functions of the modes above. An error of 0.1 eV is a factor of 18 at 125 °C, and of 6 at 400 °C.", "forward at 125 °C": {"log10_per_second": {"HSE06": -11.1, "HISS": -13.4, "r²SCAN": -9.9, "r²SCAN+rVV10": -9.8, "RPBE": -7.7}, "spread_in_decades": 5.7, "rate_over_that_with_D_for_every_moving_H": 4.2}, "forward at 400 °C": {"log10_per_second": {"HSE06": -1.1, "HISS": -2.4, "r²SCAN": -0.3, "r²SCAN+rVV10": -0.3, "RPBE": 0.9}, "spread_in_decades": 3.3, "rate_over_that_with_D_for_every_moving_H": 2.3}, "reverse at 125 °C": {"log10_per_second": {"HSE06": -2.8, "HISS": -3.9, "r²SCAN": -2.2, "r²SCAN+rVV10": -2.0, "RPBE": -1.7}, "spread_in_decades": 2.2, "rate_over_that_with_D_for_every_moving_H": 1.8}, "reverse at 400 °C": {"log10_per_second": {"HSE06": 3.8, "HISS": 3.2, "r²SCAN": 4.2, "r²SCAN+rVV10": 4.3, "RPBE": 4.5}, "spread_in_decades": 1.3, "rate_over_that_with_D_for_every_moving_H": 1.7}}, "electrons_in_HSE06": {"gap of Al₀.₂₅Ga₀.₇₅N, eV": 3.72, "start": {"iao_charges": {"H293": -0.21, "N294": -0.68, "H295": 0.33, "H296": 0.31, "H297": 0.29, "Si167": 1.29}}, "top": {"iao_charges": {"H293": -0.04, "N294": -0.88, "H295": 0.31, "H296": 0.28, "H297": 0.11, "Si167": 1.48}, "localised orbitals over the valence edge of Al₀.₂₅Ga₀.₇₅N": [{"eV": 4.86, "spin": "both", "filling": 0.0, "largest_shares": {"Si167": 0.2, "H293": 0.07, "H297": 0.07, "N259": 0.04}}]}, "end": {"iao_charges": {"H293": -0.06, "N294": -0.83, "H295": 0.33, "H296": 0.29, "H297": 0.05, "Si167": 1.46}}}, "ends_in_HSE06": {"start": [{"atom": "H293", "bonds_angstrom": {"Si167": 1.47}}, {"atom": "N294", "bonds_angstrom": {"H297": 1.009, "H295": 1.021, "H296": 1.021, "Si227": 1.983}, "bond_angles_degrees": [106.8, 106.8, 107.3, 107.9, 108.8, 118.6]}, {"atom": "H295", "bonds_angstrom": {"N294": 1.021}}, {"atom": "H296", "bonds_angstrom": {"N294": 1.021}}, {"atom": "H297", "bonds_angstrom": {"N294": 1.009}}, {"atom": "Si167", "bonds_angstrom": {"H293": 1.47, "N259": 1.753, "N8": 1.754, "N248": 1.784}, "bond_angles_degrees": [98.4, 99.6, 108.6, 112.2, 118.3, 119.4]}], "end": [{"atom": "H293", "bonds_angstrom": {"H297": 0.747}}, {"atom": "N294", "bonds_angstrom": {"H296": 1.006, "H295": 1.023, "Si167": 1.825, "Si227": 2.188}, "bond_angles_degrees": [96.3, 104.4, 108.1, 108.4, 118.5, 120.5]}, {"atom": "H295", "bonds_angstrom": {"N294": 1.023}}, {"atom": "H296", "bonds_angstrom": {"N294": 1.006}}, {"atom": "H297", "bonds_angstrom": {"H293": 0.747}}, {"atom": "Si167", "bonds_angstrom": {"N259": 1.733, "N8": 1.764, "N248": 1.81, "N294": 1.825}, "bond_angles_degrees": [92.3, 109.6, 109.7, 110.9, 112.3, 121.0]}]}, "near_atoms_in_HSE06_angstrom": {"start": {"H297": [-1.17, 0.5, -0.1], "H293": [0.11, -0.38, 0.13], "N294": [-2.03, 0.26, -0.58], "Si167": [0.12, -1.81, 0.48], "H296": [-2.61, 1.1, -0.57], "H163": [-0.71, 1.51, 1.37], "H295": [-2.51, -0.47, -0.05], "N8": [0.07, -1.68, 2.23], "N273": [-0.36, -1.51, -2.26], "H174": [2.21, 0.85, 1.36], "N248": [1.65, -2.26, -0.32], "Si227": [-1.57, -0.09, -2.48], "N252": [1.7, 0.43, -2.25], "N11": [-0.78, 1.37, 2.38], "N271": [-0.85, 1.61, -2.33], "N259": [-1.22, -2.8, -0.05], "Al23": [-1.26, -0.42, 2.9], "Si230": [2.9, 0.93, -1.03], "N173": [2.42, 2.29, -0.16], "N13": [2.27, 0.69, 2.37], "Si189": [1.32, -2.41, -2.06], "Si195": [-0.9, -3.06, -1.73], "N263": [-0.22, 3.7, -0.11], "Ga27": [0.97, 1.96, 3.01], "Si222": [-0.95, 3.33, -1.74], "N5": [-2.93, -0.86, 2.35], "Si204": [1.51, 3.66, -0.59], "H161": [1.31, 3.59, 1.46], "N288": [-3.4, -0.69, -2.44], "N256": [-2.61, 3.41, -0.84], "Ga20": [-0.36, -3.5, 2.86], "H164": [-3.86, 2.25, 1.27], "Si224": [-4.27, 0.78, -2.66], "N175": [-5.08, 0.91, -0.97], "N254": [-5.0, -1.63, -0.21]}, "top, those over 0.1 Å from the start": {"H297": [0.0, 0.0, 0.0], "H293": [0.78, -0.08, 0.2], "N294": [-1.68, -0.05, -0.47], "Si167": [0.07, -1.84, 0.41], "H296": [-1.92, 0.9, -0.24], "H295": [-2.42, -0.62, -0.08], "N8": [0.03, -1.59, 2.12], "Si227": [-1.53, -0.12, -2.33], "H161": [1.24, 3.67, 1.46]}, "end, those over 0.1 Å from the start": {"H297": [0.97, 1.1, 0.22], "H293": [0.74, 0.46, 0.52], "N294": [-1.17, -0.36, -0.3], "Si167": [-0.13, -1.71, 0.36], "H296": [-0.91, 0.6, -0.16], "H295": [-2.08, -0.51, 0.13], "N8": [-0.01, -1.56, 2.11], "N273": [-0.3, -1.67, -2.41], "N248": [1.51, -2.05, -0.34], "Si227": [-1.45, -0.22, -2.47], "N271": [-0.84, 1.51, -2.24], "N259": [-1.27, -2.92, -0.12], "N173": [2.53, 2.36, -0.22], "Si195": [-0.83, -3.18, -1.77], "H161": [1.23, 3.68, 1.45], "N288": [-3.24, -0.64, -2.24], "Si224": [-4.16, 0.78, -2.59]}}, "run_times": ["r²SCAN relaxation in our DFT code (292 atoms): 58 s on 16 vCPUs (AMD EPYC).", "r²SCAN single point with a search for lower states in our DFT code (292 atoms): 137 s on 16 vCPUs (AMD EPYC).", "sketches of the reaction's routes from a model of springs: 3 s on 2 vCPUs (AMD EPYC).", "searches for saddles and their ends with a learned potential, and not DFT (296 atoms): 64 s on one shared H100.", "r²SCAN single point in our DFT code, 2 runs (296 atoms): 54 to 84 s each on 16 vCPUs (Intel Xeon, Intel Xeon 6975P-C).", "r²SCAN relaxation of a reaction's end in our DFT code, 4 runs (296 atoms): 91 to 158 s each on 16 vCPUs (AMD EPYC, AMD EPYC 9755).", "r²SCAN elastic band in our DFT code (296 atoms): 48 s on one H100.", "r²SCAN single point with a search for lower states in our DFT code, 3 runs (296 atoms): 11 to 12 s each on one H100.", "HSE06 relaxation in our DFT code (292 atoms): 342 s on 16 vCPUs (AMD EPYC).", "HSE06 single point with a search for lower states in our DFT code (292 atoms): 37 s on one H200.", "HSE06 relaxation of a reaction's end in our DFT code, 2 runs (296 atoms): 16 s each on one H100.", "HSE06 elastic band in our DFT code (296 atoms): 102 s on one H100.", "HSE06 single point with a search for lower states in our DFT code, 3 runs (296 atoms): 35 to 37 s each on one H100.", "HISS single point with a search for lower states in our DFT code, 3 runs (296 atoms): 51 to 52 s each on one H100.", "HISS single point with a search for lower states in our DFT code (292 atoms): 59 s on one H200.", "RPBE single point with a search for lower states in our DFT code, 3 runs (296 atoms): 11 s each on one H100.", "RPBE single point with a search for lower states in our DFT code (292 atoms): 109 s on 16 vCPUs (AMD EPYC).", "r²SCAN+rVV10 single point with a search for lower states in our DFT code, 3 runs (296 atoms): 12 s each on one H100.", "r²SCAN+rVV10 single point with a search for lower states in our DFT code (292 atoms): 242 s on 16 vCPUs (Intel Xeon).", "r²SCAN displacements of hydrogen in our DFT code, 3 runs (296 atoms): 565 to 636 s each on 16 vCPUs (AMD EPYC 9755)."]}